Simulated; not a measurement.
{"formula": "FrPbBiCl6", "space_group": "P312", "property": "relaxed structure and formation energy", "method": {"name": "r²SCAN+rVV10", "program": "dft", "known_error": "On compounds with a large volume per atom in our tests, it missed measured formation enthalpies by 0.06 eV per atom and volumes by 1.7% on average."}, "notes": ["A learned potential took the relaxation's first steps, and DFT finished it. No distortion of lower symmetry was looked for, except any that an order of spins or orbitals brings, so the crystal may be unstable against one.", "The values with spin–orbit coupling rest on a further run, with no atom moved. All the others leave it out. In our tests on four compounds of Pb, formation energies lay 0.12 eV per atom below measured enthalpies on average without the coupling, and 0.03 below with it.", "The hull is built from a list of measured and predicted phases of these elements, in the same method. Most of those were relaxed by a learned potential and then loosely by DFT, which in a few left the potential's cell as it was.", "Our list of phases has no other structure of this formula, so none was compared.", "Nearly all the compounds of Fr from which the hull is built are copies of like elements' compounds, so a missing competing phase is likelier than usual.", "Francium has no stable isotope, so this crystal is radioactive.", "Without spin–orbit coupling, the gap in r²SCAN+rVV10 of a compound of Pb, Bi or Po can be far wider than the real one, as it is in PbTe and Bi₂Te₃.", "With spin–orbit coupling a gap in r²SCAN+rVV10 is usually too narrow, so it needn't be nearer the real one than the gap without."], "values": {"formation_energy_eV_per_atom": -1.521, "energy_above_hull_meV_per_atom": 71, "band_gap_eV": 3.92, "gap_is_direct": false, "least_direct_gap_eV": 3.95, "density_g_per_cm3": 4.07, "volume_Å3_per_atom": 38.6, "magnetic_order": "none", "formation_energy_with_spin_orbit_eV_per_atom": -1.436, "band_gap_with_spin_orbit_eV": 3.03, "least_direct_gap_with_spin_orbit_eV": 3.07, "dimensions_of_bonding": 3, "is_polar": false, "nearest_neighbours_Å": {"Bi–Cl": 2.72, "Pb–Cl": 2.89, "Fr–Cl": 3.51}, "neighbours": {"Fr": "6 Cl at 3.51 Å [FrCl₆ octahedron]", "Pb": "6 Cl at 2.89 Å [PbCl₆ octahedron, angles 79 to 100°]", "Bi": "6 Cl at 2.72 Å [BiCl₆ octahedron, angles 84 to 100°]", "Cl": "1 Bi at 2.72 Å, 1 Pb at 2.89 Å (Bi–Cl–Pb 98°) and 1 Fr at 3.51 Å"}, "lowest_mixture_of_other_formulas": [{"formula": "Fr3Bi2Cl9", "space_group": "Pnma", "share_of_atoms": 0.518, "formation_energy_eV_per_atom": -1.778, "structure_is_by_analogy": true}, {"formula": "PbCl2", "space_group": "Pnma", "share_of_atoms": 0.333, "formation_energy_eV_per_atom": -1.464, "structure_is_from": "the Materials Project"}, {"formula": "BiCl3", "space_group": "Cmc2_1", "share_of_atoms": 0.148, "formation_energy_eV_per_atom": -1.23, "structure_is_from": "our own calculations"}], "energy_above_that_mixture_meV_per_atom": 71}, "structure": {"cell": {"a": 7.366, "c": 7.393}, "sites": [["Fr", "1a", 0, 0, 0], ["Pb", "1d", "1/3", "2/3", 0.5], ["Bi", "1f", "2/3", "1/3", 0.5], ["Cl", "6l", 0.3915, 0.0171, 0.7186]], "relaxed_in": "r²SCAN+rVV10", "before_relaxation": {"source": "a guess, made by putting other elements into another crystal's structure, with its cell estimated from like compounds, by learned potentials and a fit to DFT's volumes", "space_group": "P312", "cell": {"a": 7.43, "c": 7.582}, "sites": [["Fr", "1a", 0, 0, 0], ["Pb", "1d", "1/3", "2/3", 0.5], ["Bi", "1f", "2/3", "1/3", 0.5], ["Cl", "6l", 0.3779, 0.0189, 0.7084]]}}, "notes_on_the_results": {"notes": ["Through its 6 Cl, Pb shares edges with 3 Bi. Through its 6 Cl, Bi shares edges with 3 Pb. That count leaves out Fr.", "The formation energy is relative to bcc Fr (a calculated form, as the solid has never been made), fcc Pb, rhombohedral Bi and Cl₂ molecules.", "The relaxed crystal is itself among the listed phases, one built by analogy with a form of CsPbBiCl₆.", "No moments survive from a start with parallel spins.", "The band gap is indirect, from a point near k = (0.22, 0.22, 0.47) to A. The least direct gap lies at A. Here k is in the reciprocal axes of the conventional cell."]}, "run_times": {"relaxation_and_ground_state": ["The learned potential PET-MAD, first guess at the structure, which DFT may not use (9 atoms): 23 s on 4 vCPUs (Intel Xeon).", "r²SCAN+rVV10 single point, 2 runs (9 atoms, 3×3×3 k-mesh): 19 s and 74 s (spin-polarised) on 4 vCPUs (Intel Xeon).", "r²SCAN+rVV10 relaxation (9 atoms, 3×3×3 k-mesh, 8 steps): 3.6 min on 4 vCPUs (Intel Xeon).", "r²SCAN+rVV10 relaxation (9 atoms, 5×5×5 k-mesh, 2 steps): 20 s on 16 vCPUs (Intel Xeon).", "r²SCAN+rVV10 single point with band energies, 2 runs (9 atoms, 3×3×3 k-mesh): 34 s (bands at 20 k-points) and 61 s (bands at 35 k-points) on 4 vCPUs (Intel Xeon).", "r²SCAN+rVV10+SOC single point with band energies, 2 runs (9 atoms, 3×3×3 k-mesh): 40 s (bands at 8 k-points) and 2.9 min (with a search for the band edges over many further k-points) on 16 vCPUs (Intel Xeon).", "Together these used 91 vCPU-minutes."]}}